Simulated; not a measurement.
{"title": "Br₂ breaking the Si–Si back bond of (*Si)₃SiBr, on Si(111), with one Br on each top Si atom", "sort": "cleavage of a back bond", "process": "chemical etching, by neutral molecules or atoms in a vacuum, with no ions, light or solvent", "equation": "(*Si)₃SiBr + Br₂(g) → (*Si)₂SiBr₂ + *SiBr", "notation": "A star marks an atom that is bound to the rest of the solid, a dot a dangling bond, and (g) one molecule or atom in the gas.", "surface": "Si(111), with one Br on each top Si atom. It was made from the H-ended face, with Br in place of each H.", "molecules": ["Br₂, bromine"], "series": [{"series": "A molecule breaks one of a surface atom's bonds (the proton's relay: none; the surface: Si(111), with one Br on each top Si atom; the site: 1; the bond: to *Si (a back bond); the atom's end groups: Br; the atom's bonds to the solid: 3)", "what_changes": "the etchant", "here": "Br₂"}, {"series": "A molecule breaks one of a surface atom's bonds (the etchant: Br₂; the proton's relay: none; the atom's end groups: Br; the atom's bonds to the solid: 3; the kind of bond: one to the solid)", "what_changes": "the surface and its site, and where an atom has unlike bonds the one that breaks", "here": "Si(111), with one Br on each top Si atom; site 1; (*Si)₃SiBr; bond to *Si (a back bond)"}, {"series": "A molecule breaks one of a surface atom's bonds (the etchant: Br₂; the proton's relay: none; the surface: Si(111), with one Br on each top Si atom; the site: 1; the atom's end groups at first: Br; the kind of bond: one to the solid; the earlier steps' gas: Br₂)", "what_changes": "the number of earlier steps on that atom", "here": "0, (*Si)₃SiBr, bond to *Si (a back bond)"}, {"series": "A molecule breaks one of a surface atom's bonds (the etchant: X₂; the proton's relay: none; the surface: Si(111), with one X on each top Si atom; the site: 1; the bond: to *Si (a back bond); the atom's end groups: X; the atom's bonds to the solid: 3)", "what_changes": "the halogen X", "here": "Br"}], "method": {"slab": "The slab was cut from the bulk crystal, with 3 bilayers and an H-capped back. The lowest bilayer and its H are held. For this record DFT relaxed all but the 27 held atoms of the slab's 72 (Si₅₄H₉Br₉), in a periodic cell of 11.53 by 11.53 Å at 120° (1.15 nm²) that is 27.5 Å high.", "dft": "Plane-wave PAW DFT, with a cutoff of 510 eV (around which the plane waves fade out), a 2×2 mesh of k-points shifted from Γ by 0.5 and 0.5 of a step, Gaussian smearing of 0.01 eV and a dipole correction. Each gas is one molecule in a box, at the same cutoff. Structures were converged on r²SCAN+rVV10's own forces, to 0.03 eV/Å unless a doubt says otherwise, by our optimiser, in which a learned potential only chooses the next point. Each energy is then a single point with a search for lower electronic states, magnetic ones included. The values in HSE06-D3(BJ), rev-vdW-DF2 and RPBE are such single points on r²SCAN+rVV10's structures, and not those methods' own minima or saddles. RPBE has no dispersion term, so can put a state that dispersion binds, as it does a large adsorbed molecule, far too high.", "search": "Paths were searched with the potential PET-MAD (PET-MAD-S 1.6, learned from r²SCAN without spin), with D3(BJ) added. From 3 choices of reacting atoms it relaxed 115 poses with the bonds half made, tried to climb from 15 of them to saddles, and drove the bonds from 26 other starts, and found 8 paths, repeats included. 4 of the lowest paths were then tried in DFT. The record gives one that runs downhill from the gas if there is one, and otherwise the lowest, preferring those without side reactions. Each saddle has a negative curvature in DFT, and was followed down on both sides. A lower path, or another reaction altogether, may exist. Any barrier between the gas and the path's start wasn't searched for in DFT. Beside those counts, a second search from 26 new starts, with another learned potential, offered DFT no further path. Paths that begin after some other reaction were refused. That was so for 4 of the first search's tries, so another reaction may come first. The lowest product was also sought by a second search, from new starts. Products with no other broken bond were also sought from every side of the bond. A further try sought open lines along which to lead the etchant to the bond, but none looked promising in PET-MAD, so DFT followed none.", "clusters": "A value “on a cluster” is the slab's in HSE06-D3(BJ), plus the named method's less HSE06-D3(BJ)'s on H15Br3Si7, which is cut from each structure around the reacting atoms, with H on its 15 cut bonds. A gas is its own cluster. Those runs are the DFT code's, all-electron and scalar-relativistic, with the functionals in x2c-TZVPPall with added diffuse functions, and with no counterpoise correction. CCSD(T) is on restricted Hartree–Fock orbitals, with a frozen core and frozen natural orbitals, in x2c-TZVPPall, and MP2 adds the step to x2c-QZVPPall with diffuse functions, without extrapolating. Whatever the cluster leaves out, such as most of a molecule's binding by dispersion, stays the hybrid's.", "zero_point_terms": "They are harmonic, from the vibrations of 10 atoms at and around the reacting bonds, with all the others held.", "warnings": "The optimiser's points go through the program's interface for dynamics, which can warn of a trajectory's energy whenever the search jumps to an unrelated structure. A real change of electronic state at a given structure shows against its single point, and is then listed as a doubt."}, "known_errors": ["Where 17 saddles from the same search were set against experiments, mostly for small molecules on silicon and metals, r²SCAN+rVV10's energy from the gas was off by 0.38 eV on average (70% of their mean size), and too low in 16. Against seven measured activation energies of eliminations from silanes, halodisilanes and germanes in the gas, r²SCAN+rVV10 with zero-point terms was off by 0.18 eV on average (8%), and missed our mark on the changes between like reactions (0.28 eV off, or about 100% of their mean size). On those molecules ωB97M-V (7%) and CCSD(T) (5%) met our marks. The highest step of one atom's removal didn't predict the measured activation energies of eight whole etches of Si and SiO₂, and missed our mark. Three of those, all by halogens or their atoms, had a stage for which no path to a stable product was found, and the other five were off by 0.8 eV on average (about 80%).", "In a random 44 steps with a whole barrier, a harder search from another seed moved that by a mean 0.04 eV (3%), and lowered no highest saddle by over 0.05 eV, but in two it found only a barrier 0.3 or 0.5 eV (5 or 48%) higher. Of eight with a partial or stray path, it lowered one by 1.05 eV (75% of those barriers' mean). Of 11 with no barrier, it gave a saddle in one. ", "Energies are electronic ones, extrapolated to no smearing, with no zero-point, thermal or entropy terms and no spin–orbit coupling. They hold for this slab and coverage, and the slab's size wasn't varied for this case."], "doubts": ["In this step both of the molecule's halves form new bonds. A step in which one atom is taken and the rest escapes as a radical wasn't searched, and may be easier."], "reacting_bonds": {"mechanism_searched": "The reacting Si atom gains Br, and the Si atom from which it parts gains Br.", "site_and_mechanism": "directly", "bonds_to_form": ["Si46–Br73", "Si43–Br74"], "bonds_to_break": ["Br73–Br74", "Si46–Si43"]}, "outcome": "The path reached no stable product. The atoms had to be dragged into the product's bonding, and fell out of it when they were let go. Any saddle among the states only leads to an intermediate on the way. But a separate search did find a product that holds, to which no path is given.", "values": [{"quantity": "barrier", "definition": "The path reached no stable product, so the barrier is unknown.", "eV": null}, {"quantity": "adsorption energy", "definition": "The energy of the path's start less that of the reactants apart. It's negative where the gas binds, before it reacts. Only places near the reacting sites were searched.", "eV": {"r²SCAN+rVV10": -0.23, "CCSD(T) on a cluster": -0.23, "HSE06-D3(BJ)": -0.25, "rev-vdW-DF2": -0.21, "RPBE": 0.07, "ωB97M-V on a cluster": -0.21}, "agreement": "The slab's 3 methods with dispersion agree on the sign, and span 0.04 eV, or 17% of r²SCAN+rVV10's value. RPBE, without dispersion, has the opposite sign to r²SCAN+rVV10.", "zero_point_term_to_add_eV": {"r²SCAN+rVV10": 0.01}}, {"quantity": "reaction energy to the lowest product found", "definition": "The same equation's energy, to the lowest product of a separate search over sites and conformers, which a learned potential proposed and DFT relaxed. No path to that product was calculated. Its route or site: directly. In it Si43 is bonded to Br74, Si52, Si47 and Si28; Si46 is bonded to Br64, Br73, Si45 and Si37; Br73 is bonded to Si46; Br74 is bonded to Si43, Si37, Si45 and Si28. In the lowest product Br74 lies 2.5 Å under Si46, where it may not get directly from the gas.", "eV": {"r²SCAN+rVV10": 3.13, "HSE06-D3(BJ)": 2.82, "rev-vdW-DF2": 2.92, "RPBE": 4.31}, "agreement": "The slab's 3 methods with dispersion agree on the sign, and span 0.31 eV, or 10% of r²SCAN+rVV10's value. RPBE, without dispersion, has the same sign as r²SCAN+rVV10."}], "notes": ["No rate is given, since the barrier or the vibrations that were calculated don't support one."], "states": {"about": "All of these are r²SCAN+rVV10's, unless a key names another method. An atom's number is its place in the cell, and a bonded neighbour is any atom within about 1.3 times the sum of the covalent radii, which at a saddle can be a mere contact. Energies count from the surface before the step, with any arriving gas far away. An imaginary wavenumber is from DFT's curvature along a direction that the optimiser's model gave, so its size is a lower limit. Bader's charges are left out where their basins were doubtful, and on a slab with covalent bonds between like atoms, where their signs can mislead. Löwdin's are on another scale, and are too positive by the electrons that their orbitals miss, as their mean shows. A slab's gap and edges are those of the whole thin slab at its k-points, surface states and underside included, so they aren't the material's own. Those points omit Γ, so they can overstate even the slab's gap, and serve only to compare states. Where a molecule has no bound empty level, its LUMO is a state of its box. The dipole is the whole cell's, and is positive where its positive end is on top.", "in_order": [{"state": "the surface before the step", "is": "a minimum", "lengths_Å": {"Si46–Si43": 2.35}, "bonded_neighbours_Å": {"Si43": "Si47 2.35, Si52 2.35, Si46 2.35, Si28 2.36", "Si46": "Br64 2.23, Si45 2.35, Si37 2.35, Si43 2.35"}, "loewdin_charges_e": {"Si43": -0.02, "Si46": 0.31, "mean of all atoms": 0.04}, "gap_eV": {"r²SCAN+rVV10": 1.27, "HSE06-D3(BJ)": 1.71}, "band_edges_from_the_vacuum_eV": {"r²SCAN+rVV10": {"highest_filled": -5.68, "lowest_empty": -4.41}, "HSE06-D3(BJ)": {"highest_filled": -5.99, "lowest_empty": -4.28}}, "dipole_e_Å": -0.49}, {"state": "the arriving gas", "is": "a molecule of Br₂", "lengths_Å": {"Br73–Br74": 2.29}, "bonded_neighbours_Å": {"Br73": "Br74 2.29", "Br74": "Br73 2.29"}, "loewdin_charges_e": {"Br73": 0.03, "Br74": 0.03, "mean of all atoms": 0.03}, "homo_lumo_gap_eV": {"r²SCAN+rVV10": 2.65, "HSE06-D3(BJ)": 3.71}}, {"state": "the path's start", "is": "a minimum", "energy_eV": -0.23, "lengths_Å": {"Si46–Br73": 5.26, "Si43–Br74": 7.98, "Br73–Br74": 2.3, "Si46–Si43": 2.35}, "bonded_neighbours_Å": {"Si43": "Si47 2.35, Si52 2.35, Si46 2.35, Si28 2.36", "Si46": "Br64 2.24, Si37 2.35, Si45 2.35, Si43 2.35", "Br73": "Br74 2.30", "Br74": "Br73 2.30"}, "loewdin_charges_e": {"Si43": -0.01, "Si46": 0.3, "Br73": 0.03, "Br74": 0.01, "mean of all atoms": 0.04}, "gap_eV": {"r²SCAN+rVV10": 1.27, "HSE06-D3(BJ)": 1.71}, "dipole_e_Å": -0.59}, {"state": "saddle 1", "is": "a saddle", "energy_eV": 2.71, "lengths_Å": {"Si46–Br73": 2.61, "Si43–Br74": 5.03, "Br73–Br74": 2.43, "Si46–Si43": 2.52}, "angles_deg": {"Br74–Br73–Si46": 142, "Si43–Si46–Br73": 63, "Br73–Br74–Si43": 10, "Si46–Si43–Br74": 69}, "imaginary_wavenumber_per_cm": 59, "bonded_neighbours_Å": {"Si43": "Si47 2.36, Si52 2.36, Si28 2.47, Si46 2.52, Br73 2.67", "Si46": "Br64 2.24, Br73 2.61, Si45 2.34, Si37 2.34, Si43 2.52", "Br73": "Br74 2.43, Si46 2.61, Si43 2.67", "Br74": "Br73 2.43"}, "loewdin_charges_e": {"Si43": 0.01, "Si46": 0.33, "Br73": 0.15, "Br74": -0.15, "mean of all atoms": 0.04}, "gap_eV": {"r²SCAN+rVV10": 0.73, "HSE06-D3(BJ)": 1.24}, "dipole_e_Å": -0.65}, {"state": "intermediate 1", "is": "a minimum", "energy_eV": 2.56, "lengths_Å": {"Si46–Br73": 2.24, "Si43–Br74": 5.11, "Br73–Br74": 2.79, "Si46–Si43": 3.24}, "other_bonds_since_the_reactants": "Si43–Br73 formed"}, {"state": "saddle 2", "is": "a saddle", "energy_eV": 4.25, "lengths_Å": {"Si46–Br73": 2.25, "Si43–Br74": 3.84, "Br73–Br74": 3.34, "Si46–Si43": 3.53}, "angles_deg": {"Br74–Br73–Si46": 178, "Si43–Si46–Br73": 42, "Br73–Br74–Si43": 38, "Si46–Si43–Br74": 99}, "imaginary_wavenumber_per_cm": 60, "bonded_neighbours_Å": {"Si43": "Si52 2.31, Si47 2.31, Si28 2.41, Br73 2.38", "Si46": "Br64 2.23, Br73 2.25, Si37 2.32, Si45 2.32", "Br73": "Si46 2.25, Si43 2.38", "Br74": "none"}, "loewdin_charges_e": {"Si43": 0.17, "Si46": 0.46, "Br73": 0.2, "Br74": -0.61, "mean of all atoms": 0.05}, "gap_eV": {"r²SCAN+rVV10": 0.2, "HSE06-D3(BJ)": 0.63}, "dipole_e_Å": -0.77}, {"state": "intermediate 2", "is": "a minimum", "energy_eV": 3.78, "lengths_Å": {"Si46–Br73": 2.25, "Si43–Br74": 3.3, "Br73–Br74": 3.51, "Si46–Si43": 3.61}, "other_bonds_since_the_reactants": "Si43–Br73 and Si53–Br74 formed"}, {"state": "the path's end", "is": "no minimum, but the point to which the atoms were dragged", "energy_eV": 4.09, "lengths_Å": {"Si46–Br73": 2.24, "Si43–Br74": 2.79, "Br73–Br74": 3.48, "Si46–Si43": 3.76}, "other_bonds_since_the_reactants": "Si43–Br73 and Si53–Br74 formed"}]}, "structures": {"about": "Positions in Å of the reacting groups and the atoms that hold them, with the vacuum along +z. The minima and saddles are r²SCAN+rVV10's. The slab is periodic in its plane, so two bonded atoms may be printed a cell apart.", "the path's start": "Si28 1.92 5.55 11.41; Si37 5.77 5.55 13.77; Si43 1.92 5.55 13.77; Si45 3.84 2.22 13.77; Si46 3.84 4.44 14.53; Si47 1.92 7.77 14.54; Si52 0.00 4.44 14.54; Br64 3.89 4.41 16.77; Br73 2.40 5.27 19.51; Br74 1.93 5.56 21.75", "saddle 1": "Si28 1.96 5.52 11.53; Si37 5.76 5.59 13.73; Si43 1.88 5.57 14.00; Si45 3.81 2.20 13.73; Si46 3.99 4.35 14.63; Si47 1.89 7.87 14.53; Si52 -0.11 4.41 14.53; Br64 5.08 3.73 16.49; Br73 2.48 5.23 16.57; Br74 2.34 5.30 19.00", "saddle 2": "Si28 1.97 5.52 11.50; Si37 5.81 5.57 13.79; Si43 1.53 5.78 13.86; Si45 3.85 2.17 13.79; Si46 4.43 4.10 14.96; Si47 1.85 7.98 14.48; Si52 -0.22 4.40 14.48; Br64 5.12 3.70 17.03; Br73 2.65 5.13 15.86; Br74 0.04 6.64 17.29"}, "run_times": ["r²SCAN+rVV10 relaxation, with the learned potential PET-MAD choosing the steps, 8 runs (72 to 74 atoms): 26 to 67 s each on 16 vCPUs (AMD EPYC).", "r²SCAN+rVV10 single point, with a search for lower electronic states, 14 runs (72 to 74 atoms): 44 to 460 s each on 16 vCPUs (AMD EPYC, Intel Xeon).", "search for the step's paths with the learned potential PET-MAD and D3(BJ) (74 atoms): 4,252 s on 16 vCPUs (AMD EPYC).", "starts for a second search with the learned potential PET-MAD and D3(BJ) (74 atoms): 247 s on 8 vCPUs (Intel Xeon).", "searches for saddles and their ends with a learned potential, and not DFT (74 atoms): 119 s on one shared H100.", "r²SCAN+rVV10 relaxation of a molecule in the DFT code, with the learned potential PET-MAD choosing the steps (2 atoms): 9 s on 8 vCPUs (AMD EPYC).", "r²SCAN+rVV10 single point of a molecule in the DFT code, with a search for lower electronic states (2 atoms): 12 s on 8 vCPUs (AMD EPYC).", "r²SCAN+rVV10 search for saddles and their ends in the DFT code, with the learned potential PET-MAD choosing the steps (74 atoms): 1,947 s on 16 vCPUs (AMD EPYC).", "search for the lowest product with the learned potential PET-MAD and D3(BJ) (74 atoms): 307 s on 16 vCPUs (AMD EPYC).", "first guesses at the step's saddles with the learned potential PET-MAD and D3(BJ) (74 atoms): 219 s on 16 vCPUs (Intel Xeon).", "relaxations with a learned potential, and not DFT (74 atoms): 28 s on one shared H100.", "checks of the proposed structures with the learned potential PET-MAD and D3(BJ) (74 atoms): 17 s on 8 vCPUs (AMD EPYC).", "rev-vdW-DF2 single point, with a search for lower electronic states, 3 runs (72 to 74 atoms): 43 to 112 s each on 16 vCPUs (AMD EPYC).", "RPBE single point, with a search for lower electronic states, 3 runs (72 to 74 atoms): 25 to 145 s each on 16 vCPUs (AMD EPYC, Intel Xeon).", "HSE06-D3(BJ) single point, with a search for lower electronic states, 2 runs (74 atoms): 259 to 302 s each on 16 vCPUs (AMD EPYC).", "rev-vdW-DF2 single point of a molecule in the DFT code, with a search for lower electronic states (2 atoms): 9 s on 8 vCPUs (AMD EPYC).", "RPBE single point of a molecule in the DFT code, with a search for lower electronic states (2 atoms): 5 s on 8 vCPUs (AMD EPYC).", "HSE06-D3(BJ) single point of a molecule in the DFT code, with a search for lower electronic states (2 atoms): 8 s on 8 vCPUs (AMD EPYC).", "HSE06-D3(BJ) single point, with a search for lower electronic states (72 atoms): 13 s on one H200.", "rev-vdW-DF2 single points on 3 structures in the DFT code, with a search for lower electronic states (74 atoms): 151 s on 16 vCPUs (AMD EPYC).", "RPBE single points on 3 structures in the DFT code, with a search for lower electronic states (74 atoms): 115 s on 16 vCPUs (AMD EPYC).", "HSE06-D3(BJ) single points on 3 structures in the DFT code, with a search for lower electronic states (74 atoms): 52 s on one H200.", "r²SCAN+rVV10 force constants by finite differences in the DFT code (2 atoms): 21 s on 8 vCPUs (AMD EPYC).", "r²SCAN+rVV10 force constants by finite differences in the DFT code, 4 runs (72 to 74 atoms): 239 to 335 s each on 16 vCPUs (AMD EPYC).", "search for open lines to the bond with the learned potential PET-MAD and D3(BJ) (74 atoms): 182 s on 16 vCPUs (AMD EPYC).", "search for an intact product with the learned potential PET-MAD and D3(BJ) (74 atoms): 392 s on 16 vCPUs (AMD EPYC).", "single points of a molecule or a capped cluster in HSE06-D3(BJ), ωB97M-V, r²SCAN+rVV10, in a triple-zeta basis, in the DFT code, 5 runs (2 to 25 atoms): 4 to 37 s each on 8 vCPUs (AMD EPYC).", "CCSD(T) of a molecule or a capped cluster in a triple-zeta basis, with MP2 in a quadruple-zeta one, in the DFT code (23 atoms): 182 s on 16 vCPUs (AMD EPYC).", "CCSD(T) of a molecule or a capped cluster in a triple-zeta basis, with MP2 in a quadruple-zeta one, in the DFT code (2 atoms): 5 s on 8 vCPUs (AMD EPYC).", "CCSD(T) of a molecule or a capped cluster in a triple-zeta basis, with MP2 in a quadruple-zeta one, in the DFT code, 3 runs (25 atoms): 126 to 182 s each on 32 vCPUs (AMD EPYC)."]}